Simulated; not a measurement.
{"formula": "TlInPo2", "space_group": "I4/mcm", "property": "orbital make-up of the electronic states", "method": {"name": "r²SCAN+rVV10, with Löwdin's projections of the states", "program": "our DFT code", "known_error": "In our tests on 61 crystals, our DFT code and VASP agreed within 0.05 eV on a centre and 1 point on a share nine times in ten, but another choice of orbitals often changes a share by 10 to 60% of itself, and typically moves a centre by 0.1 eV, or by 0.3 for an early metal's d and 0.7 for a metal's p."}, "notes": ["Our DFT code projects the states on free atoms' orbitals, made orthogonal by Löwdin's method, and our own script averages over energy, so counts and shares are approximate.", "A shell's centre is the mean energy of the middle 80% of its filled states, over all its element's atoms, and its marks are the means around their 10% and 90% points. Its count includes its share of the bonds, so a formally empty shell has one too.", "Energies are from the valence-band top, and states are counted down to −17 eV. A shell may have gaps between its marks, so its centre is a mean and needn't be a level. Weight in a distant band can pull a mark far out, and the centre too.", "The shares of the highest filled and the lowest empty state are means over any states that are degenerate with them. Those within 0.3 eV can differ, since a flatter band nearby can outweigh that state.", "The rest of the states lies in shells that aren't named, such as most elements' outer s, or in no orbital, as between the atoms.", "These states are calculated without spin–orbit coupling, which would split In 5p, Po 6p and Tl 6p, and could mix or swap the make-up of the band edges.", "The remaining notes are on the crystal's structure and ground state.", "Rough estimates, from structures that learned potentials relaxed, put some other structures of this formula higher, and DFT didn't calculate them.", "Nearly all the compounds of Po from which the hull is built are copies of like elements' compounds, so a missing competing phase is likelier than usual.", "The ground state's two gaps alone don't show whether spin–orbit coupling has inverted the bands.", "Without spin–orbit coupling, the gap in r²SCAN+rVV10 of a compound of Pb, Bi or Po can be far wider than the real one, as it is in PbTe and Bi₂Te₃.", "With spin–orbit coupling a gap in r²SCAN+rVV10 is usually too narrow, unless the bands are inverted, so it needn't be nearer the real one than the gap without."], "values": {"filled_shells": {"Tl 6s": {"electrons_per_atom": 1.9, "centre_eV": -5.2, "lower_mark_eV": -6.5, "upper_mark_eV": -1.4}, "Tl 6p": {"electrons_per_atom": 1.1, "centre_eV": -3.62, "lower_mark_eV": -11.9, "upper_mark_eV": -1.2}, "In 5s": {"electrons_per_atom": 1.2, "centre_eV": -5.48, "lower_mark_eV": -9.2, "upper_mark_eV": -3.3}, "In 5p": {"electrons_per_atom": 1.7, "centre_eV": -4.24, "lower_mark_eV": -12.8, "upper_mark_eV": -1.3}, "Po 6p": {"electrons_per_atom": 4.2, "centre_eV": -2.13, "lower_mark_eV": -5.3, "upper_mark_eV": -0.8}}, "shares_within_0.3_eV_of_the_valence_band_top_percent": {"Po 6p": 69, "Tl 6s": 27, "Tl 6p": 3, "the rest": 2}, "shares_within_0.3_eV_of_the_conduction_band_bottom_percent": {"In 5s": 33, "Po 6p": 30, "Tl 6p": 26, "In 5p": 4, "Tl 6s": 1, "the rest": 7}, "shares_of_the_highest_filled_state_percent": {"Po 6p": 69, "Tl 6s": 30, "the rest": 1}, "shares_of_the_lowest_empty_state_percent": {"In 5s": 41, "Po 6p": 28, "Tl 6p": 23, "In 5p": 2, "the rest": 7}}, "structure": {"cell": {"a": 8.677, "c": 7.33}, "sites": [["Tl", "4a", 0, 0, 0.25], ["In", "4b", 0, 0.5, 0.25], ["Po", "8h", 0.1855, 0.6855, 0]], "relaxed_in": "r²SCAN+rVV10", "starting_structure": "a guess, made by putting other elements into another crystal's structure, with its cell estimated from like compounds, by learned potentials and a fit to DFT's volumes"}, "ground_state": {"method": "r²SCAN+rVV10", "program": "our DFT code", "energy_above_hull_meV_per_atom": 0, "magnetic_order": "none"}, "run_times": {"this_property": ["Our DFT code, r²SCAN+rVV10 single point with density of states (8 atoms, 6×6×6 k-mesh, 10×10×10 k-mesh for the density of states): 15 s on 16 vCPUs (AMD EPYC)."]}}